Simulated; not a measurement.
{"formula": "C17H16O4S2", "space_group": "C2/c", "property": "Bader charges", "method": {"name": "r²SCAN+rVV10, with Bader's analysis of the density", "program": "our DFT code", "known_error": "In our tests on over 100 crystals, our DFT code's and VASP's mean charges of an element differed by 0.01 e in the median, and by about 0.3 e at most, in perchlorates, where our DFT code's match a calculation with all the electrons."}, "notes": ["Sites are numbered by element in the order of the structure's list, and are given only where an element's atoms differ by 0.05 e or more.", "A Bader charge is not an oxidation state: in a salt it's usually smaller, and in an alloy it also counts how the atoms share the space.", "Our own script averages the atoms' charges, and gives any maximum of the density on a bond between two like atoms of a non-metal or metalloid to those atoms.", "The remaining notes are on the crystal's structure and ground state.", "In a crystal of molecules, the gap in r²SCAN+rVV10 was typically 35 to 45% narrower than by G₀W₀ in our tests."], "structure": {"cell": {"a": 15.361, "b": 11.759, "c": 8.66, "beta": 105.41}, "sites": [["C", "4e", 0, 0.0784, 0.25], ["C", "8f", 0.042, 0.1956, 0.9976], ["C", "8f", 0.0524, 0.304, 0.9582], ["C", "8f", 0.1162, 0.3463, 0.8751], ["C", "8f", 0.1174, 0.4633, 0.8443], ["C", "8f", 0.1743, 0.2748, 0.8191], ["C", "8f", 0.1747, 0.4923, 0.26], ["C", "8f", 0.2308, 0.3192, 0.7334], ["C", "8f", 0.2311, 0.4356, 0.7037], ["H", "8f", 0.0072, 0.3667, 0.9872], ["H", "8f", 0.0532, 0.0247, 0.2263], ["H", "8f", 0.0818, 0.1237, 0.9774], ["H", "8f", 0.0731, 0.4802, 0.387], ["H", "8f", 0.1737, 0.1838, 0.8388], ["H", "8f", 0.1742, 0.4017, 0.2376], ["H", "8f", 0.226, 0.0309, 0.3669], ["H", "8f", 0.2265, 0.2363, 0.3141], ["O", "8f", 0.0923, 0.2581, 0.3887], ["O", "8f", 0.1022, 0.0743, 0.536], ["S", "8f", 0.0485, 0.1581, 0.4284]], "relaxed_in": "r²SCAN+rVV10", "starting_structure": "a measured one from the Crystallography Open Database"}, "values": {"mean_charges_e": {"C": -0.07, "H": 0.08, "O": -1.37, "S": 2.66}, "charges_of_unlike_sites_e": {"C1": -0.36, "C2": -0.26, "C3": 0.01, "C4": 0.0, "C5": -0.04, "C6": -0.04, "C7": -0.02, "C8": -0.02, "C9": -0.03, "H1": 0.09, "H2": 0.15, "H3": 0.12, "H4": 0.06, "H5": 0.05, "H6": 0.06, "H7": 0.06, "H8": 0.09}, "mean_basin_volumes_Å3": {"C": 11.1, "H": 6.3, "O": 18.0, "S": 6.7}}, "ground_state": {"method": "r²SCAN+rVV10", "program": "our DFT code", "energy_above_hull_meV_per_atom": 240, "magnetic_order": "none"}, "run_times": {"this_property": ["Our DFT code, r²SCAN+rVV10 single point with Bader charges (78 atoms, 60 k-points): 85 s on 16 vCPUs (Intel Xeon)."]}}